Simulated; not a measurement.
{"formula": "Sr5Bi3H", "space_group": "I4/mcm", "property": "refractive index and optical absorption", "method": {"name": "r²SCAN with spin–orbit coupling, by independent particles, with the shift that would give HSE06's gap without the coupling, and without excitons, local fields or phonons", "program": "dft", "known_error": "In our tests it missed 15 measured gaps of compounds of Tl, Pb or Bi by 0.4 eV on average, mostly too low, and eight refractive indices were 4% too high."}, "notes": ["Each transition is smeared by 0.1 eV, which limits how well an onset is placed.", "The remaining notes are on the crystal's structure and ground state.", "Without spin–orbit coupling, the gap in r²SCAN+rVV10 of a compound of Pb, Bi or Po can be far wider than the real one, as it is in PbTe and Bi₂Te₃.", "With spin–orbit coupling a gap in r²SCAN+rVV10 is usually too narrow, so it needn't be nearer the real one than the gap without."], "structure": {"cell": {"a": 9.081, "c": 14.7}, "sites": [["Sr", "4c", 0, 0, 0], ["Sr", "16l", 0.1498, 0.6498, 0.1422], ["Bi", "4a", 0, 0, 0.25], ["Bi", "8h", 0.3454, 0.8454, 0], ["H", "4b", 0, 0.5, 0.25]], "relaxed_in": "r²SCAN+rVV10", "starting_structure": "a guess, made by putting other elements into another crystal's structure, and relaxing or resizing it with learned potentials"}, "values": {"refractive_index_at_long_wavelengths": 3.26, "electronic_permittivity": 10.6, "refractive_index_at_589_nm": 3.69, "refractive_index_at_589_nm_by_polarisation": {"across c": 3.67, "along c": 3.73}, "birefringence_at_long_wavelengths": 0.068, "birefringence_at_589_nm": 0.066, "abbe_number": null, "onset_of_direct_absorption_at_1_per_μm_eV": 1.06, "onset_above_band_gap_eV": 0.6, "onset_of_direct_absorption_at_10_per_μm_eV": 1.47, "direct_absorption_at_589_nm_per_μm": 27, "efficiency_of_an_ideal_solar_cell_0.5_μm_thick_by_direct_absorption_percent": 8.2}, "ground_state": {"method": "r²SCAN+rVV10", "program": "dft", "energy_above_hull_meV_per_atom": 0, "magnetic_order": "none"}, "notes_on_the_results": {"notes": ["Every transition is moved up by 0.13 eV, which without the coupling would make the least direct gap 1.30 eV, as in HSE06. The coupling narrows r²SCAN's least direct gap by 0.25 eV, to 0.92 eV, which the shift makes 1.06 eV. It narrows r²SCAN's band gap by 0.42 eV, and the same change turns the 0.88 eV in HSE06 into 0.46 eV.", "Some polarisation reaches 1 per μm at 1.06 eV, and at 1.17 eV all of them do, a spread of 0.12 eV. By axis, it is first reached at 1.06 eV across c and 1.17 eV along c.", "Up to 8 eV, the mean ε₂, smoothed by 0.1 eV, has a peak of 12 at 2.6 eV.", "Light of 589 nm lies above the direct gap, so the index there is the real part of a complex one, which we haven't tested and which can change fast with the wavelength. The mean index doesn't rise from 656 nm to 486, where it is 3.70 and 3.41, so it has no Abbe number.", "Sunlight (AM1.5G) offers 66.8 mA/cm² above the band gap of 0.46 eV, of which a film 500 nm thick on a mirror, with no reflection at its front, absorbs 45.0 by direct transitions. With only the radiative loss of a perfect absorber with that gap, a film's efficiency would be 8.2%. With so indirect a gap a real film also absorbs with a phonon's help, as silicon does, and could be far more efficient.", "Without the coupling, by the same functional and shift, absorption would reach 1 per μm at 1.37 eV, which is 0.49 eV above its band gap of 0.88 eV; the spread between polarisations would be 0.18 eV; at 589 nm the absorption would be 18 per μm and the index 3.89; a film's efficiency would be 18.3%."]}, "run_times": {"this_property": ["r²SCAN single point, 2 runs (18 atoms): 5 s (16 k-points) and 8 s (75 k-points) on 4 vCPUs (AMD EPYC).", "r²SCAN single point with band energies, 3 runs (18 atoms, 75 k-points): from 8 s (bands at 42 k-points) to 28 s (bands at 10 k-points) on 16 vCPUs, summing to 51 s.", "HSE06 single point with band energies (18 atoms, 3×3×3 k-mesh, bands at 6 k-points): 54 s on 16 vCPUs (Intel Xeon).", "r²SCAN+SOC single point with band energies (18 atoms, 3×3×3 k-mesh, with a search for the band edges over many further k-points): 12 s on 16 vCPUs (AMD EPYC).", "r²SCAN+SOC ground state and band symmetries (18 atoms, 4×4×4 k-mesh): 89 s on 16 vCPUs (AMD EPYC).", "r²SCAN+SOC single point with independent-particle optics (18 atoms, 75 k-points, 2,025-point k-mesh for the optics, 500 bands): 33 min on 16 vCPUs (Intel Xeon).", "r²SCAN single point with independent-particle optics (18 atoms, 75 k-points, 2,025-point k-mesh for the optics, 250 bands): 2.6 min on 16 vCPUs (Intel Xeon).", "r²SCAN single point with independent-particle optics (18 atoms, 75 k-points, 250 bands, k·p interpolation between the k-points): 67 s on 4 vCPUs (AMD EPYC).", "Together these used 11 vCPU-hours."]}}